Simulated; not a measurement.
{"formula": "Tl2BiW3O12", "space_group": "R-3m", "property": "Bader charges", "method": {"name": "r²SCAN, with Bader's analysis of the density", "program": "our DFT code", "known_error": "In our tests on over 100 crystals, our DFT code's and VASP's mean charges of an element differed by 0.01 e in the median, and by about 0.3 e at most, in perchlorates, where our DFT code's match a calculation with all the electrons."}, "notes": ["A Bader charge is not an oxidation state: in a salt it's usually smaller, and in an alloy it also counts how the atoms share the space.", "Our own script averages the atoms' charges, and gives any maximum of the density on a bond between two like atoms of a non-metal or metalloid to those atoms.", "Electrons between the atoms, as in an electride, count as an atom's unless the density has a maximum there.", "The values leave out spin–orbit coupling.", "The remaining notes are on the crystal's structure and ground state.", "Without a U, r²SCAN can turn an insulating oxide or halide with moments into a metal.", "r²SCAN can give a metal moments that are too large, or that the real one lacks, and can choose the wrong order."], "caution": "The crystal's structure or ground state is in some doubt; see the notes after the results.", "values": {"mean_charges_e": {"Tl": 0.86, "Bi": 2.29, "W": 3.18, "O": -1.13}, "mean_basin_volumes_Å3": {"Tl": 34.4, "Bi": 15.3, "W": 8.6, "O": 14.8}}, "structure": {"cell": {"a": 7.366, "c": 18.517}, "sites": [["Tl", "6c", 0, 0, 0.346], ["Bi", "3a", 0, 0, 0], ["W", "9d", 0.5, 0, 0.5], ["O", "18h", 0.1201, 0.8799, 0.1772], ["O", "18h", 0.147, 0.853, 0.9348]], "relaxed_in": "r²SCAN", "starting_structure": "a calculated one from the Alexandria database"}, "ground_state": {"method": "r²SCAN", "program": "our DFT code", "energy_above_hull_meV_per_atom": 92, "magnetic_order": "ferromagnetic", "kind_of_order_is_decided_in_this_method": false}, "notes_on_the_results": {"notes": ["The remaining notes are on the crystal's structure and ground state.", "The magnetic order is undecided, since the lowest states are too close to rank with confidence.", "The ground state's Fermi level lies about 0.4 eV above a gap of about 1.0 eV, with 1 electron between them for every 18 atoms, and about 0.7 eV below a gap of about 0.9 eV, with 1 hole between them for every 18 atoms."]}, "run_times": {"this_property": ["Our DFT code, r²SCAN single point with Bader charges (18 atoms, 7×7×7 k-mesh, spin-polarised): 26 s on 16 vCPUs (AMD EPYC)."]}}